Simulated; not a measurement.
{"formula": "Ga3BN4", "space_group": "Cm", "property": "surface energy and band edges", "of": {"face": "(1 0 0)", "terminations": ["half a plane of Ga, with Ga at 0.18 Å and N at 0.69 Å beneath it as cut", "half a plane of Ga, with N at 1.79 Å beneath it as cut"]}, "method": {"name": "r²SCAN on a slab", "program": "dft"}, "notes": ["The cut leaves half of one plane on each side, and a face that ends in a whole plane can have very different values.", "The cut breaks 18.7 Ga–N (1.87 to 1.98 Å) bonds per nm², for the two new faces together.", "The slab's two sides differ, so its energy and stress are their means, and any pair of numbers is in the order of the terminations.", "The slab is bare and stoichiometric. A learned potential (PET-OMat) chose its cut.", "The remaining notes are on the crystal's structure and ground state.", "The gap in r²SCAN is typically 20 to 30% too narrow, by our tests."], "caution": "Some of these results are doubtful; see the notes after them.", "values": {"mean_surface_energy_J_per_m2": null, "ionisation_energy_eV": null, "electron_affinity_eV": null}, "structure": {"cell": {"a": 11.122, "b": 3.045, "c": 5.264, "beta": 117}, "sites": [["Ga", "2a", 0, 0, 0], ["Ga", "2a", 0.2404, 0, 0.5795], ["Ga", "2a", 0.4822, 0, 0.4809], ["B", "2a", 0.7351, 0, 0.0501], ["N", "2a", 0.0517, 0, 0.3894], ["N", "2a", 0.2871, 0, 0.256], ["N", "2a", 0.5748, 0, 0.8993], ["N", "2a", 0.8011, 0, 0.8373]], "relaxed_in": "r²SCAN", "starting_structure": "an ordered model of a disordered alloy, made by putting other elements into a structure from the Materials Project or the Crystallography Open Database and relaxing it with the learned potential PET-OMat", "slab": {"atoms": 80, "thickness_A": 24.8, "surface_cell": {"a": 6.08, "b": 6.08, "gamma": 60.1}}}, "ground_state": {"method": "r²SCAN", "program": "dft", "energy_above_hull_meV_per_atom": 271, "magnetic_order": "none"}, "notes_on_the_results": {"notes": ["As cut, the slab has an electric field inside, from a polar cut or from charge that passes between its sides, and it wasn't relaxed. Another termination of this face needn't have one. Such a field tilts a slab's levels, and makes its energy depend on its thickness. So its figures are unreliable, and none is given as a value.", "The remaining notes are on the crystal's structure and ground state.", "Another structure of this formula, one from the Materials Project in space group P-43m, lies 45 meV per atom below the crystal."], "on_the_method": {"known_error": "None applies, since it gives no value."}}, "run_times": {"this_property": ["The learned potential PET-OMat, first guess at the structure, which DFT may not use (8 atoms): 9 s on 4 vCPUs (Intel Xeon).", "The learned potential PET-OMat, screening and relaxations of candidate slabs, 5 runs (at most 128 atoms): from 76 s (1 face) to 8.0 min (14 faces) on 16 vCPUs, summing to 16 min.", "r²SCAN relaxation in a fixed cell, 5 runs (cell with vacuum): from 28 s (56 atoms, 8 k-points, 5 steps) to 72 s (48 atoms, 49 k-points, 6 steps) on 16 vCPUs (AMD EPYC), summing to 3.6 min.", "r²SCAN single point, 16 runs: from 15 s (32 atoms, 16 k-points, cell with vacuum) to 4.7 min (96 atoms, 60 k-points, cell with vacuum) on 16 vCPUs (AMD EPYC), summing to 20 min.", "r²SCAN single point, 7 runs: from 7 s (8 atoms, 160 k-points) to 37 s (56 atoms, 6 k-points, cell with vacuum) on 4 vCPUs (AMD EPYC), summing to 1.7 min.", "r²SCAN single point with band energies (88 atoms, 12 k-points, bands at 22 k-points, cell with vacuum): 1.7 min on 16 vCPUs (AMD EPYC).", "r²SCAN single point with band energies, 2 runs (8 atoms, bands at 1 k-point): 6 s (108 k-points) and 7 s (135 k-points) on 4 vCPUs (AMD EPYC).", "HSE06 single point (8 atoms, 135 k-points): 15 s on 16 vCPUs (Intel Xeon).", "HSE06 single point, 2 runs (cell with vacuum): 8.5 min (32 atoms, 16 k-points) and 10 min (56 atoms, 6 k-points) on 16 vCPUs (AMD EPYC).", "Together these used 16 vCPU-hours.", "These runs were for 6 cuts of its faces together."]}}